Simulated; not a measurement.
{"material": "P6₃/mmc AuSn(0001) on P6₃/mmc WB₂(0001)", "family": "joints between two conductors", "design": {"substrate": "WB2", "film": "AuSn", "fit": 1}, "method": "One abrupt interface between two stoichiometric slabs in vacuum, at 0 K, with the film strained to the substrate. Indices are on the axes of each space group's standard setting. Each crystal was relaxed beforehand in r²SCAN+rVV10 in VASP. The learned potential PET-MAD ranked its faces and endings, and with D3 chose the arrangement, and but for magnetic metals and some other magnets set the film's thinning and inner displacements and each slab's far face, which DFT holds as they are. r²SCAN+rVV10 in our DFT code (PAW, 480 eV, dipole correction) relaxed up to 6 Å on each side of the interface, and the same atoms of each slab alone, for up to three pairs of endings. The values are those of the pair with the highest work of separation less the cost of its two cuts, which is the potential's less what the bare slabs gain in DFT.", "check_against_measurements": {"summary": "The works were compared with published values for 30 pairs. The 6 pairs of solid elements, whose values rest on estimated surface energies, were 0.27 J/m² off (root mean square), but the 24 of a metal on a carbide, nitride or boride, mostly measured as liquid drops and then raised by 28% (the median by which the solid metals' calculated surface energies exceed their liquids' measured surface tensions), were 1.3 J/m² too high on average, and their differences hardly beat predicting none (1.15 against 1.26 J/m²). The work functions of 41 faces, nearly all of elements, were 0.31 eV off, and 0.11 eV too low on average. Works between other compounds, and the distance, are unchecked. About a fifth of the library was added after this comparison: most of its magnets, ordered alloys and semimetals, every crystal of over 24 atoms, and those with Pr, Nd or a noble gas.", "properties": {"work of separation": {"bar": "missed, with an error in a change of 1.18 J/m², against a bar of 0.45 and 1.44 for predicting no change", "least_change_taken_as_resolved": "1.45 J/m²"}, "contact potential": {"bar": "missed, with an error in a change of 0.41 eV, against a bar of 0.30 and 0.82 for predicting no change", "least_change_taken_as_resolved": "0.45 eV"}}}, "warnings": ["Nothing tests how far the two crystals would react in time, or whether this interface could be grown. Other faces, endings or oxygen contents can give very different values."], "caution": "Some of these results are doubtful; see the notes after them.", "substrate": {"formula": "WB2", "space_group": "P6_3/mmc", "lattice_lengths_A": [3.006, 3.006, 13.93], "face": "(0001)", "cells_in_the_ending": 1, "outer_planes_before_relaxing": "W, B at 1.6 Å, B at 2.2 Å", "on_the_relaxed_bare_face": "each element's outermost atom lies at a depth of 0.0 Å for W and 1.5 Å for B", "bare_work_function_eV": 4.9}, "film": {"formula": "AuSn", "space_group": "P6_3/mmc", "lattice_lengths_A": [4.334, 4.334, 5.586], "face": "(0001)", "cells_in_the_ending": 1, "outer_planes_before_relaxing": "Au, Sn at 1.4 Å, Au at 2.8 Å", "on_the_relaxed_bare_face": "each element's outermost atom lies at a depth of 0.0 Å for Sn and 0.8 Å for Au", "note": "The lattice lengths are the unstrained crystal's, and the bare levels the strained film's.", "bare_work_function_eV": 4.4}, "fit": "4 cells of AuSn(0001) on 9 of WB₂(0001), with [2-1-10] along [11-20], in 70.4 Å² and 148 atoms; the film is strained by +4.0% and +4.0% in the plane and −2.4% along its normal", "values": {"work_of_separation_J_per_m2": 3.02, "shortest_distance_across_A": 2.77, "contact_potential_eV": -0.51}, "standard_errors": {}, "definitions": {"work_of_separation_J_per_m2": "The energy to part the interface into two relaxed slabs, with the film still strained.", "shortest_distance_across_A": "The shortest distance between an atom of the substrate and one of the film.", "contact_potential_eV": "The film's work function less the substrate's, on the bare faces that join."}, "search": ["the learned potential PET-MAD, with D3's dispersion, relaxed 64 placings of 4 pairs of endings, and has a work of separation of 3.12 J/m² for this one", "WB₂ ends, before relaxing and in one cell of its face, in W, B at 1.6 Å, B at 2.2 Å", "AuSn ends, before relaxing and in one cell of its face, in Au, Sn at 1.4 Å, Au at 2.8 Å"], "other_endings": ["in the same DFT with AuSn ending in Sn, Au at 1.4 Å, Sn at 2.8 Å, which ranks 0.44 J/m² behind: contact potential −0.60 eV and work of separation 2.98 J/m², with a bare work function of 4.30 eV for AuSn and Sn–W nearest across (its joined cell's furthest atom, of Sn, moved 1.32 Å; less sure, for a rearranged joined cell)"], "bonding": "shortest distance across 2.77 Å (Sn–W, the film's atom first); contacts within 1.17 times their covalent radii and 0.7 Å of both atoms' shortest: Sn–W 17.0 per nm² at 2.77–3.13 Å, Au–W 17.0 per nm² at 2.77–3.13 Å", "structure": {"cell_A": [[9.018, 0.0, 0.0], [-4.509, 7.809, 0.0], [0.0, 0.0, 40.32]], "symbols": "B B W B B W B B W B B W B B W B B W B B W B B W B B W B B W B B W B B W B B W B B W B B W B B W B B W B B W B B W B B W B B W B B W B B W B B W B B W B B W B B W B B W B B W B B W B B W B B W B B W B B W B B W B B W Sn Au Sn Au Sn Au Sn Au Sn Au Sn Au Sn Au Sn Au Sn Au Sn Au Sn Au Sn Au Sn Au Sn Au Sn Au Sn Au Sn Au Sn Au Sn Au Sn Au", "substrate_atoms": 108, "positions_from_the_learned_potential_A": [[-4.51, 7.81, 7.23], [0.0, 1.73, 7.22], [1.51, 0.87, 8.8], [0.0, 1.73, 10.39], [1.5, 0.86, 11.04], [0.0, 1.74, 12.6], [0.0, 0.0, 14.19], [1.5, 0.87, 14.19], [-0.0, 1.74, 15.78], [1.5, 0.87, 17.36], [-0.02, 1.72, 18.02], [1.44, 0.82, 19.53], [-1.5, 2.6, 7.23], [-1.5, 4.34, 7.22], [0.0, 3.47, 8.8], [-1.5, 4.34, 10.39], [0.0, 3.47, 11.04], [-1.5, 4.34, 12.6], [-1.5, 2.6, 14.19], [0.0, 3.47, 14.19], [-1.5, 4.34, 15.78], [-0.01, 3.47, 17.38], [-1.5, 4.33, 18.04], [-0.0, 3.42, 19.57], [-3.0, 5.2, 7.23], [-3.0, 6.94, 7.22], [-1.5, 6.08, 8.8], [-3.01, 6.94, 10.39], [-1.5, 6.07, 11.04], [-3.01, 6.94, 12.6], [6.01, 5.21, 14.19], [-1.5, 6.07, 14.19], [-3.0, 6.94, 15.76], [-1.49, 6.07, 17.35], [-2.98, 6.93, 17.99], [-1.46, 6.13, 19.5], [-1.5, 7.81, 7.23], [3.01, 1.73, 7.22], [4.51, 0.87, 8.8], [3.01, 1.73, 10.39], [4.51, 0.86, 11.04], [3.01, 1.74, 12.6], [-1.5, 7.81, 14.19], [4.51, 0.87, 14.19], [3.0, 1.74, 15.78], [4.5, 0.87, 17.36], [2.99, 1.73, 18.03], [4.5, 0.93, 19.52], [1.5, 2.6, 7.23], [1.5, 4.34, 7.22], [3.01, 3.47, 8.8], [1.5, 4.34, 10.39], [3.01, 3.47, 11.04], [1.5, 4.34, 12.6], [1.5, 2.6, 14.19], [3.01, 3.47, 14.19], [1.49, 4.33, 15.77], [3.0, 3.47, 17.36], [1.48, 4.33, 18.02], [3.0, 3.51, 19.52], [0.0, 5.2, 7.23], [0.0, 6.94, 7.22], [1.51, 6.08, 8.8], [0.0, 6.94, 10.39], [1.5, 6.07, 11.04], [0.0, 6.94, 12.6], [0.0, 5.21, 14.19], [1.5, 6.07, 14.19], [0.0, 6.95, 15.77], [1.5, 6.07, 17.34], [0.02, 6.95, 18.01], [1.59, 6.09, 19.49], [1.5, 7.81, 7.23], [6.01, 1.73, 7.22], [7.52, 0.87, 8.8], [6.01, 1.73, 10.39], [7.51, 0.86, 11.04], [6.01, 1.74, 12.6], [1.5, 7.81, 14.19], [7.51, 0.87, 14.19], [6.01, 1.74, 15.77], [7.51, 0.87, 17.35], [6.01, 1.72, 18.0], [7.48, 0.81, 19.54], [4.51, 2.6, 7.23], [4.51, 4.34, 7.22], [6.01, 3.47, 8.8], [4.51, 4.34, 10.39], [6.01, 3.47, 11.04], [4.51, 4.34, 12.6], [4.51, 2.6, 14.19], [6.01, 3.47, 14.19], [4.51, 4.33, 15.76], [6.01, 3.47, 17.36], [4.51, 4.34, 18.0], [5.96, 3.42, 19.53], [3.01, 5.2, 7.23], [3.01, 6.94, 7.22], [4.51, 6.08, 8.8], [3.01, 6.94, 10.39], [4.51, 6.07, 11.04], [3.01, 6.94, 12.6], [3.01, 5.21, 14.19], [4.51, 6.07, 14.19], [3.01, 6.94, 15.75], [4.52, 6.07, 17.32], [3.02, 6.93, 17.96], [4.5, 6.11, 19.47], [2.72, 2.52, 33.1], [2.72, 5.13, 32.17], [4.98, 3.82, 30.7], [2.72, 5.13, 29.36], [2.73, 2.53, 27.98], [2.73, 5.13, 26.61], [5.06, 3.79, 25.49], [2.85, 4.16, 23.92], [-1.7, 7.56, 22.02], [1.92, 2.32, 21.82], [7.23, 2.52, 33.1], [-1.79, 5.13, 32.17], [0.47, 3.82, 30.7], [-1.78, 5.13, 29.36], [7.24, 2.53, 27.98], [-1.78, 5.13, 26.61], [0.5, 3.82, 25.39], [-1.13, 5.7, 24.04], [7.1, 1.97, 22.2], [-1.78, 4.54, 21.7], [0.46, 6.43, 33.1], [4.98, 1.22, 32.17], [2.72, 7.73, 30.7], [4.98, 1.22, 29.36], [0.47, 6.43, 27.98], [4.98, 1.23, 26.61], [2.7, 7.69, 25.34], [4.87, 1.38, 23.85], [0.94, 4.86, 21.98], [1.16, 7.55, 21.77], [4.97, 6.43, 33.1], [0.47, 1.22, 32.17], [-1.79, 7.73, 30.7], [0.47, 1.22, 29.36], [4.98, 6.43, 27.98], [0.47, 1.23, 26.61], [2.7, 0.14, 25.41], [0.19, 1.41, 23.92], [4.48, 4.64, 21.85], [4.34, 7.5, 21.81]], "relaxed_positions_A": [[-4.51, 7.81, 7.23], [0.0, 1.73, 7.22], [1.51, 0.87, 8.8], [0.0, 1.73, 10.39], [1.5, 0.86, 11.04], [0.0, 1.74, 12.6], [0.0, 0.0, 14.19], [1.5, 0.87, 14.19], [-0.0, 1.74, 15.77], [1.51, 0.87, 17.38], [0.0, 1.73, 17.99], [1.48, 0.94, 19.52], [-1.5, 2.6, 7.23], [-1.5, 4.34, 7.22], [0.0, 3.47, 8.8], [-1.5, 4.34, 10.39], [0.0, 3.47, 11.04], [-1.5, 4.34, 12.6], [-1.5, 2.6, 14.19], [0.0, 3.47, 14.19], [-1.51, 4.35, 15.79], [-0.0, 3.48, 17.38], [-1.5, 4.34, 18.04], [-0.02, 3.4, 19.5], [-3.0, 5.2, 7.23], [-3.0, 6.94, 7.22], [-1.5, 6.08, 8.8], [-3.01, 6.94, 10.39], [-1.5, 6.07, 11.04], [-3.01, 6.94, 12.6], [6.01, 5.21, 14.19], [-1.5, 6.07, 14.19], [-3.0, 6.94, 15.77], [-1.5, 6.08, 17.41], [-2.99, 6.95, 18.06], [-1.49, 6.07, 19.55], [-1.5, 7.81, 7.23], [3.01, 1.73, 7.22], [4.51, 0.87, 8.8], [3.01, 1.73, 10.39], [4.51, 0.86, 11.04], [3.01, 1.74, 12.6], [-1.5, 7.81, 14.19], [4.51, 0.87, 14.19], [3.01, 1.74, 15.79], [4.52, 0.87, 17.41], [3.01, 1.74, 18.03], [4.49, 0.93, 19.56], [1.5, 2.6, 7.23], [1.5, 4.34, 7.22], [3.01, 3.47, 8.8], [1.5, 4.34, 10.39], [3.01, 3.47, 11.04], [1.5, 4.34, 12.6], [1.5, 2.6, 14.19], [3.01, 3.47, 14.19], [1.5, 4.35, 15.77], [3.0, 3.49, 17.39], [1.5, 4.35, 18.06], [3.0, 3.45, 19.54], [0.0, 5.2, 7.23], [0.0, 6.94, 7.22], [1.51, 6.08, 8.8], [0.0, 6.94, 10.39], [1.5, 6.07, 11.04], [0.0, 6.94, 12.6], [0.0, 5.21, 14.19], [1.5, 6.07, 14.19], [-0.0, 6.95, 15.79], [1.5, 6.08, 17.4], [0.0, 6.95, 18.06], [1.53, 6.13, 19.55], [1.5, 7.81, 7.23], [6.01, 1.73, 7.22], [7.52, 0.87, 8.8], [6.01, 1.73, 10.39], [7.51, 0.86, 11.04], [6.01, 1.74, 12.6], [1.5, 7.81, 14.19], [7.51, 0.87, 14.19], [6.01, 1.73, 15.78], [7.51, 0.86, 17.37], [6.03, 1.72, 18.05], [7.61, 0.82, 19.51], [4.51, 2.6, 7.23], [4.51, 4.34, 7.22], [6.01, 3.47, 8.8], [4.51, 4.34, 10.39], [6.01, 3.47, 11.04], [4.51, 4.34, 12.6], [4.51, 2.6, 14.19], [6.01, 3.47, 14.19], [4.51, 4.34, 15.78], [6.01, 3.47, 17.39], [4.52, 4.34, 18.04], [6.0, 3.43, 19.53], [3.01, 5.2, 7.23], [3.01, 6.94, 7.22], [4.51, 6.08, 8.8], [3.01, 6.94, 10.39], [4.51, 6.07, 11.04], [3.01, 6.94, 12.6], [3.01, 5.21, 14.19], [4.51, 6.07, 14.19], [3.01, 6.94, 15.79], [4.53, 6.07, 17.39], [3.02, 6.93, 18.02], [4.5, 6.1, 19.54], [2.67, 2.59, 32.96], [2.68, 5.2, 32.03], [4.93, 3.89, 30.57], [2.68, 5.19, 29.22], [2.68, 2.59, 27.84], [2.68, 5.2, 26.48], [5.06, 3.83, 25.33], [2.83, 4.33, 23.89], [-2.96, 7.19, 21.93], [2.71, 1.97, 21.92], [7.18, 2.59, 32.96], [-1.83, 5.2, 32.03], [0.42, 3.89, 30.57], [-1.83, 5.19, 29.22], [7.19, 2.59, 27.84], [-1.83, 5.2, 26.48], [0.27, 3.78, 24.96], [-1.51, 5.76, 23.86], [6.46, 1.6, 21.91], [-1.52, 4.13, 21.75], [0.42, 6.5, 32.96], [4.93, 1.29, 32.03], [2.68, 7.8, 30.57], [4.93, 1.29, 29.22], [0.43, 6.5, 27.84], [4.94, 1.29, 26.48], [2.63, 7.66, 24.97], [4.68, 1.16, 23.81], [1.19, 4.44, 21.82], [0.01, 7.07, 21.78], [4.93, 6.5, 32.96], [0.42, 1.29, 32.03], [-1.83, 7.8, 30.57], [0.42, 1.29, 29.22], [4.94, 6.5, 27.84], [0.43, 1.29, 26.48], [2.6, 0.15, 25.34], [0.34, 1.16, 23.65], [4.63, 4.35, 21.88], [3.17, 6.93, 21.93]], "largest_force_eV_per_A": 0.051}, "notes_on_the_results": {"warnings": ["The joined cell has rearranged, moving an atom of Sn in AuSn by 3.4 Å, and another search could end elsewhere.", "Alone, the slab of AuSn has rearranged, moving an atom of Au by 3.0 Å. Its bare levels are that slab's, and the work is measured against it."]}, "run_times": ["structure search with the learned potential PET-MAD and D3 (148 atoms): 253 s on 16 vCPUs (AMD EPYC).", "r²SCAN+rVV10 relaxation of a slab in our DFT code, 5 runs (40 to 148 atoms): 36 to 495 s each on 16 vCPUs (Intel Xeon).", "r²SCAN+rVV10 single point of a slab in our DFT code, 5 runs (40 to 148 atoms): 60 to 353 s each on 16 vCPUs (Intel Xeon)."]}